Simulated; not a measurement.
{"film": "amorphous InGaZnO₄", "defect": "an oxygen vacancy", "series": "Oxygen vacancies in amorphous InGaZnO₄, from site to site", "method": "Plane-wave PAW DFT in our DFT code, at the one k-point (¼, ¼, ¼) and at the film's own fixed lattice. r²SCAN found the structures, with the middle of a smooth cutoff at 330 eV in the searches and then at 540 eV. HSE06, DD-PBE0 and HISS are single points at those structures, at 510 eV. DD-PBE0 has 1/ε∞ = 0.276 of exact exchange, by the film's calculated ε∞, and HISS is a double range-separated hybrid. An even number of electrons was relaxed without spin, and then tested for a lower magnetic state in r²SCAN, but in the hybrids only at saddles with a narrow gap. \"HSE06, relaxed\" is no single point, but has each structure converged again in HSE06. At each charge DFT relaxed starting structures about the site, and for a full shell that stayed there a learned potential proposed more. The lowest form at the site was taken, which needn't be the lowest in the cell. Where hops were searched, it then settled, step by step, into any lower minimum that it reaches with its electrons kept, either over less than 0.2 eV or, if that minimum is no hop away, by a way no higher than its lowest hop. Values are for the settled form unless they say otherwise. A vacancy lies at that O site of the perfect film which is left over when all O are matched to those by the least movement, so it can move while trapped electrons stay on some of the same metals. An ionised one often settles at another site, and its main level then includes that move. Annealing, which wasn't done, would let an ionised one find lower sites and the glass close up further about it, and so raise its levels. A formation energy has the Fermi level at the conduction edge, counts O from ½O₂ and H from ½H₂ at rest, and has Kumagai and Oba's correction for a charge's images. A level (q/q′) is the Fermi level at which those charges tie. Levels are counted from the same method's conduction edge in the perfect cell, with its atoms at rest, so a negative one is in the gap and a positive one in the band. That edge is at Γ, from a 2×2×2 mesh. Electrons that spread over more than a quarter of the atoms are the band's, and give no value. Atoms' shares and charges, lengths and harmonic wavenumbers are r²SCAN's. A free energy adds the ideal gas and three modes for each atom that comes or goes, and no other change in the film's vibrations or edges. To see whether the glass itself had relaxed, each full shell's form was undone, with any missing O put back in the best of up to 25 holes. A form one hop away wasn't, and may include such a gain. It's the end of one of the lowest few hops, and others may end lower. In, Ga and Zn count as bonded to O within 2.65, 2.35 and 2.5 Å, and to H within 2.45, 2.2 and 2.25. A bond to O is broken or made if it passes that by 0.15 Å on both sides. Coordinates are in Å from the O, the vacant site, the H or the middle of two H.", "film's_making": "The film is modelled by 8 cubic, periodic and stoichiometric cells of 168 atoms, with no surface and no hydrogen of their own. A learned potential cooled each from a melt, at 10 K/ps from 1,900 to 700 K, at no pressure. r²SCAN relaxed the cells to zero pressure, though a cube keeps a shear stress of about 1 GPa, and aged them: it put a vacancy (neutral, and +2) or a proton at each O, or a hydride beside each metal atom, relaxed, undid that and relaxed again, and kept any form that was over 0.04 eV lower with no O–O or metal–metal bond. A wider search can still find lower ones. A sputtered or ALD film isn't made so, and its structure may differ.", "known_errors": "At 34 sites r²SCAN's search was repeated with twice the effort and another seed. Of their 60 forms, 49 kept their energy within 0.05 eV. Seven came out lower, by up to 0.4 eV (about 30% of r²SCAN's gap), and four higher, by up to 0.75. Forms in five compositions were relaxed again in cells eight times as large, in r²SCAN at the lower cutoff and with no new search. Some bare vacancies then gave their electrons to the band, and fell by 0.4 to 1.5 eV (30% of r²SCAN's gap or more), so the small cell can hold forms that a film wouldn't. They were all three neutral ones whose filled level lay within 0.3 eV of the conduction edge, three of 13 from there to 0.7, and seven of nine at +1 within 0.6, but none of 13 deeper forms. With electrons kept at the defect, 39 levels moved by 0.05 eV (root mean square; 4% of that gap), and 81 formation energies by 0.06, but 20 others, in which more than five atoms move over 0.5 Å, by 0.18 (15%). At the same structures, 16 r²SCAN levels differed in VASP by 0.04 eV, and 40 formation energies by 0.07 (root mean squares; 3 and 5% of the gap). From each method's conduction edge, 29 levels lay on average 0.57 eV higher in r²SCAN than in the RPA with G₀W₀'s edge, and 0.40 higher in HSE06 (19 and 14% of G₀W₀'s gap). DD-PBE0's and HISS's differed from the RPA's by 2 and 5% of it (root mean squares), though their gaps are 17% wider. Where the ionised vacancy barely stays at its site, how far it settles depends on the search. ", "lab_check": "We found no measured thermodynamic level or formation energy of this defect in an amorphous film, so those and their trends with composition are unchecked. In crystalline ZnO, each method makes the vacancy deep, with no stable +1 charge, as is observed. Its filled level's depth there was 32% (1.0 eV) less than its absorption peak's energy in HSE06, which misses our bar of 0.8 eV, and 9 to 11% less in DD-PBE0 and HISS. With no bar set, 53 neutral vacancies' filled levels in amorphous InGaZnO₄ were compared with the mean optical depths of states in two sorts of transistor, which were put down to vacancies only by comparison with DFT. On average HSE06's were 17 and 31% too shallow, DD-PBE0's 36 and 13% too deep, and HISS's within 15%. HSE06's gap of amorphous InGaZnO₄ is 21% under measured ones, and DD-PBE0's and HISS's are 8 to 9% over.", "cell": {"atoms": "In24 Ga24 Zn24 O96", "side_Å": 12.75, "film's_density_g/cm³": 5.84}, "site": "cell 6, site 132 (GaZn3), an O that was chosen at random, apart from its cell's others", "that_O_in_the_perfect_film": {"its_metals_(and_how_many_O_each_has)": "Ga at 1.92 Å (5 O), Zn at 1.94 Å (4 O), Zn at 1.99 Å (4 O), Zn at 2.06 Å (4 O)", "Bader_charge_e": -1.29, "electron's_potential_energy_over_the_mean_at_O_eV": -0.54, "atoms_within_3.5_Å_xyz": "O 0.00 0.00 0.00; Ga -0.41 1.58 1.00; Zn -1.68 -0.97 -0.12; Zn 0.06 0.57 -1.90; Zn 1.36 -1.39 0.68; O -2.27 1.79 0.29; O 1.56 1.39 2.06; O -1.12 0.88 2.57; O 0.69 -1.56 2.51; O -0.12 -1.01 -2.93; O 0.31 3.11 0.18; O 1.42 -2.77 -0.78; O -1.51 1.74 -2.28; O 1.27 2.06 -2.22; O -1.52 -2.72 -1.07; O 3.23 -0.60 0.71; In -1.42 -1.24 2.89"}, "cell's_gap_eV": {"r²SCAN": 1.39, "HSE06": 2.47, "DD-PBE0": 3.43, "HISS": 3.43, "HSE06, relaxed": 2.52}, "calculated_static_permittivity_in_the_correction": 13.1, "charges": [{"charge": "+2", "starting_structures": "31, of which 13 went to another place or bonding", "has_settled_at_another_O_site": {"its_metals_(and_how_many_O_each_has)": "Ga at 1.85 Å (4 O), Zn at 1.95 Å (5 O), Ga at 2.00 Å (5 O)", "Bader_charge_e": -1.32, "electron's_potential_energy_over_the_mean_at_O_eV": 0.53}, "from_the_chosen_site_Å": 2.9, "film's_change": {"furthest_move": "O by 2.93 Å", "move_over_0.5_Å": "1 O and 1 Ga", "bonds_broken": "1 Ga–O and 1 Zn–O", "bonds_made": "1 Ga–O and 3 Zn–O"}, "atoms_within_3.5_Å_xyz": "Zn -1.43 0.53 1.51; O 0.92 -0.80 2.06; Ga 2.25 -0.29 0.88; O 0.66 -0.05 -2.51; O -0.65 2.22 1.47; O 2.47 1.28 -0.07; O -0.96 -2.27 -1.44; Zn 0.63 -2.76 -0.39; Ga -1.02 -0.87 -2.59; O 2.30 -1.78 -0.27; O -2.38 -1.22 1.43; In 1.45 1.87 -2.00; Zn 2.27 -1.20 -2.18; O -2.33 0.36 -2.42", "formation_energy_eV": {"r²SCAN": 2.11, "HSE06": 2.29, "DD-PBE0": 3.12, "HISS": 3.29, "HSE06, relaxed": 2.33}, "of_which_the_images'_correction_in_r²SCAN_eV": 0.42, "formation_energy_at_the_chosen_site,_before_it_settles_eV": {"r²SCAN": 4.28, "HSE06": 4.5, "DD-PBE0": 5.34, "HISS": 5.56, "HSE06, relaxed": 4.53}}, {"charge": "+1", "starting_structures": "4, of which 1 gave electrons to the conduction band", "trapped_electrons": {"of_the_highest_filled_level": "Zn with 3 O has 23% (and gains 0.31 e), Zn with 3 O has 21% (and gains 0.27 e)", "closest_of_those_metals": "Zn–Zn at 2.65 Å, against 2.93 in the perfect film"}, "film's_change": {"furthest_move": "Ga by 1.24 Å", "move_over_0.5_Å": "1 Ga, 1 O and 1 Zn", "bonds_made": "1 Ga–O and 1 Zn–O"}, "trapped_electrons'_Kohn–Sham_level_eV": {"r²SCAN": -0.61, "HSE06": -1.17, "DD-PBE0": -2.03, "HISS": -1.77, "HSE06, relaxed": -1.14}, "formation_energy_eV": {"r²SCAN": 4.53, "HSE06": 4.59, "DD-PBE0": 5.04, "HISS": 5.35, "HSE06, relaxed": 4.6}, "of_which_the_images'_correction_in_r²SCAN_eV": 0.1}, {"charge": "0", "starting_structures": "31, of which 2 gave electrons to the conduction band", "trapped_electrons": {"of_the_highest_filled_level": "Zn with 3 O has 13% (and gains 0.39 e), Zn with 3 O has 12% (and gains 0.39 e), Ga with 3 O has 10% (and gains 0.48 e)", "closest_of_those_metals": "Zn–Zn at 2.51 Å, against 2.93 in the perfect film"}, "film's_change": {"furthest_move": "Zn by 0.58 Å", "move_over_0.5_Å": "1 Zn", "bonds_made": "1 Zn–O"}, "atoms_within_3.5_Å_xyz": "Zn -0.04 0.56 -1.57; Zn -1.51 -0.88 -0.14; Ga -0.64 1.51 0.80; Zn 1.68 -1.81 0.94; O -1.14 0.91 2.50; O 1.64 1.31 2.06; O -0.08 -0.90 -2.83; O 0.25 3.08 0.20; O 0.72 -1.58 2.57; O -2.43 1.97 0.23; O 1.24 1.97 -2.17; O -1.44 -2.66 -1.05; O -1.54 1.75 -2.28; O 1.47 -2.81 -0.77; In -1.39 -1.20 2.88; O -2.72 -1.60 1.32; O 3.32 -0.65 0.72; O -3.20 -0.46 -1.22", "trapped_electrons'_Kohn–Sham_level_eV": {"r²SCAN": -0.98, "HSE06": -1.7, "DD-PBE0": -2.58, "HISS": -2.36, "HSE06, relaxed": -1.66}, "formation_energy_eV": {"r²SCAN": 4.16, "HSE06": 3.99, "DD-PBE0": 4.04, "HISS": 4.41, "HSE06, relaxed": 3.97}}], "level_(+2/0)_from_the_conduction_edge_eV": {"r²SCAN": 1.03, "HSE06": 0.85, "DD-PBE0": 0.46, "HISS": 0.56, "HSE06, relaxed": 0.82}, "stable_charge_at_the_conduction_edge,_before_any_hop": {"r²SCAN": "+2", "HSE06": "+2", "DD-PBE0": "+2", "HISS": "+2", "HSE06, relaxed": "+2"}, "those_methods_agree_on_it": true, "levels_with_every_charge_at_the_chosen_site_eV": {"(+2/0)": {"r²SCAN": -0.06, "HSE06": -0.26, "DD-PBE0": -0.65, "HISS": -0.57, "HSE06, relaxed": -0.28}, "(+2/+1)": {"r²SCAN": 0.24, "HSE06": 0.1, "DD-PBE0": -0.29, "HISS": -0.21, "HSE06, relaxed": 0.07}, "(+1/0)": {"r²SCAN": -0.37, "HSE06": -0.61, "DD-PBE0": -1.0, "HISS": -0.94, "HSE06, relaxed": -0.63}}, "correlation_energy_U_there,_the_second_electron's_level_less_the_first's_eV": {"r²SCAN": -0.61, "HSE06": -0.7, "DD-PBE0": -0.71, "HISS": -0.74, "HSE06, relaxed": -0.71}, "notes": ["At charge +2, a plain relaxation, as the O left it, took the vacancy to another site, and lower than its form at the chosen site settled, so it settled from there instead."], "note_on_the_runs": "A run of rough relaxations has up to four, with the time of all and the steps of the longest.", "run_times": ["rough r²SCAN relaxations of a search, in our DFT code, 16 runs (167 to 168 atoms): 53 to 1,503 s each on 4 vCPUs (AMD EPYC, Intel Xeon).", "relaxations with a learned potential, and not DFT, 2 runs (167 atoms): 7 to 8 s each on one shared H100.", "rough r²SCAN relaxations of a search, in our DFT code, 20 runs (167 to 168 atoms): 54 to 619 s each on 8 vCPUs (AMD EPYC).", "r²SCAN relaxation and single point, in our DFT code, 4 runs (167 atoms): 201 to 305 s each on 8 vCPUs (AMD EPYC).", "single points in HSE06, DD-PBE0, HISS, with the search for lower states, in our DFT code, 5 runs (167 to 168 atoms): 39 to 124 s each on one H200.", "HSE06 relaxation and single point, in our DFT code, 5 runs (167 to 168 atoms): 19 to 51 s each on one H200.", "the molecule O₂ in each method, in our DFT code (2 atoms): 231 s on 8 vCPUs (AMD EPYC).", "r²SCAN force constants by finite differences, in our DFT code (168 atoms): 256 s on 8 vCPUs (AMD EPYC).", "r²SCAN relaxation and single point, in our DFT code (168 atoms): 17 s on one H100.", "single points in r²SCAN, HSE06, DD-PBE0, HISS, with the search for lower states, in our DFT code (168 atoms): 146 s on one H100.", "single points in HSE06, with the search for lower states, in our DFT code (168 atoms): 40 s on one H100."]}